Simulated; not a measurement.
{"formula": "Ag4ZnGa5", "space_group": "C2/m", "property": "optical response and colour of a metal", "method": {"name": "r²SCAN", "program": "dft", "known_error": "In our tests on 21 metals, its reflectance near 633 nm missed the measured one by 4 percentage points in the median, but by 19 to 28 in copper, TiN and AuAl₂, and in an earlier test by 38 in VN."}, "notes": ["The spectrum is that of independent particles, without local fields or spin–orbit coupling. The free electrons' damping isn't calculated, but taken as 0.1 eV. The transitions between bands are smeared by 0.1 eV, and their lifetimes, which would smooth peaks and dips, are left out.", "A reflectance is a flat surface's at normal incidence, and the colour is that of its mirror reflection in daylight. They and ε are means over polarisations. The film is free-standing and has that mean ε, and the sunlight is AM1.5G. The sphere is far smaller than the wavelength, and a value for a range is a mean over photon energy. The dip is the lowest clear local minimum from 390 to 750 nm, and its place is only rough.", "r²SCAN puts the filled d bands of Ag too high, so any transitions from them begin too low, in a true metal by some tenths of an eV.", "The lowest plasmon is taken as the first energy at which ε₁ rises through zero with an ε₂ under 2, or under 5 if that zero is sharp. The strongest peak of energy loss can lie far higher. Over 8 eV ε₁ often grazes zero, so the plasmon can be many eV wide, and another zero could have counted. Its energy hasn't been tested against measurement."], "structure": {"cell": {"a": 12.484, "b": 3.325, "c": 8.511, "beta": 89.5}, "sites": [["Ag", "4i", 0.1703, 0, 0.2479], ["Ag", "4i", 0.4702, 0, 0.2473], ["Zn", "2a", 0, 0, 0], ["Ga", "2c", 0, 0, 0.5], ["Ga", "4i", 0.3302, 0, 0.4884], ["Ga", "4i", 0.3321, 0, 0.0128]], "relaxed_in": "r²SCAN", "starting_structure": "a calculated one from the Alexandria database"}, "values": {"unscreened_plasma_energy_of_free_electrons_eV": 6.78, "least_unscreened_plasma_energy_over_polarisations_eV": 5.94, "polarisation_of_plasmon_and_onset": "in the direction in which the crystal conducts best", "lowest_plasmon_eV": 10.95, "interband_onset_eV": null, "reflectance_percent": {"450 nm": 68, "550 nm": 77, "633 nm": 79, "650 nm": 79}, "permittivity_at_633_nm": {"ε1": -25, "ε2": 20}, "dip_in_reflectance": {"wavelength_nm": 460, "reflectance_percent": 68}, "interband_ε2": {"0.5 eV": 119, "0.75 eV": 82, "1 eV": 57, "1.25 eV": 42, "1.5 eV": 33, "2 eV": 19, "3 eV": 8.8, "5 eV": 3.3}, "plasmonic_quality_−ε1/ε2_at_633_nm": 1.2, "colour_CIELAB": {"L*": 90, "a*": 0, "b*": 6, "C*": 6}, "sunlight_absorbed_by_an_opaque_piece_percent": 21, "daylight_through_a_10_nm_film_percent": 19, "width_of_hyperbolic_range_eV": 0.0, "absorption_of_a_small_sphere_in_water_um2_per_um3": {"400 to 700 nm": 12, "700 to 1350 nm": 2.3}, "mean_interband_ε2_from_800_to_2500_nm": 63}, "ground_state": {"method": "r²SCAN", "program": "dft", "energy_above_hull_meV_per_atom": 94, "magnetic_order": "none"}, "notes_on_the_results": {"notes": ["The free electrons' plasma energy is 6.78 eV (7.4 along b, 6.9 at 12° from a and 5.9 at 12° from c). The plasmon is given for light polarised in the direction in which the crystal conducts best. With the transitions between bands, the lowest plasmon lies at 10.95 eV, where that polarisation's ε₁ rises through zero and ε₂, with the free electrons' part, is 1.2.", "For light polarised in the direction in which the crystal conducts best, the ε₂ of the transitions between bands is already over 1 at 0.3 eV, the lowest energy that is looked at, so no onset is given. A clear window, in which it stays under 1 just above the plasmon, is looked for only where the plasmon lies under 5 eV.", "At 633 nm, by axis, ε is −34 + 19i along b, −26 + 30i at 4° from a and −15 + 12i nearly perpendicular to the ab plane. Depending on the polarisation, the reflectance runs from 74 to 85%, a contrast of 11 points.", "The absorption of a small sphere of it in water has no strong, clear peak between 0.5 and 5 eV, but rises to 184 μm² per μm³ by 5 eV. The sphere's plasmon needs ε₁ near −3.5 and a small ε₂.", "From 2.76 eV to 3.25 eV, ε₁ is negative for one polarisation and positive for another. But to count as hyperbolic it has to be larger in size than ε₂ in both, and no such range is 0.05 eV wide. Within that stretch it comes nearest at 3.04 eV, where ε is −15 + 5.8i along b and 1.8 + 12i along c."]}, "run_times": {"this_property": ["r²SCAN single point with independent-particle optics (10 atoms, 400 k-points, 132 bands, k·p interpolation between the k-points): 70 s on 16 vCPUs (Intel Xeon)."]}}